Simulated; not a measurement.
{"formula": "Gd2Mg3Ni2", "space_group": "Cmmm", "property": "altermagnetism and spin splitting", "method": {"name": "r²SCAN", "program": "dft", "known_error": "Its classing of a given order agreed with a second analysis for all 137 antiferromagnets in our tests, so it is as sure as the calculated order and structure."}, "notes": ["The remaining notes are on the crystal's structure and ground state.", "r²SCAN can choose the wrong magnetic order in a metal."], "structure": {"cell": {"a": 3.888, "b": 21.239, "c": 3.689}, "sites": [["Gd", "4i", 0, 0.1768, 0], ["Mg", "2a", 0, 0, 0], ["Mg", "4j", 0, 0.4202, 0.5], ["Ni", "4j", 0, 0.2867, 0.5]], "relaxed_in": "r²SCAN", "starting_structure": "a calculated one from the Open Quantum Materials Database"}, "values": {"is_altermagnet": false, "largest_spin_moment_within_a_sphere_μB": 7.09}, "ground_state": {"method": "r²SCAN", "program": "dft", "energy_above_hull_meV_per_atom": 5, "magnetic_order": "antiferromagnetic"}, "notes_on_the_results": {"notes": ["In the calculated order, spins are opposed in all of the Gd–Gd pairs at 3.67 Å and in all at 3.69 Å. The real crystal's pattern can be another.", "It isn't an altermagnet, since a translation takes one spin's atoms to the other's, which makes the two spins' bands the same at every k-point. None of the orders that were searched is one."]}}